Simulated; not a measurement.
{"material": "amorphous SiO₂/largely crystalline HfO₂ with an oxide layer of 50% P and 50% Zr", "family": "dipole layers between amorphous silica and largely crystalline hafnia", "design": {"dopant": "Zr", "codopant": "P", "share": 50}, "added_cations_1e14_per_cm2": {"P": 3.63, "Zr": 3.63}, "method": "Learned potentials made this structure. NEP89 quenched the two films, and PET-MAD relaxed them, and then, with every mass set to 25 u, melted the middle of the stack at 5000 K, held it at 3200 K for 4.5 ps, cooled it to 1400 K in 9 ps and then to 100 K, and relaxed it. r²SCAN at 500 eV (PAW, Γ point, dipole correction) then relaxed it for up to 12 steps, towards 0.12 eV/Å. Atoms tagged 0 stayed where the potentials put them, and those tagged 2 moved as one body. The undoped stacks' and crystalline oxides' values were calculated beforehand in the DFT code, with the same PAW files. A threshold shift is the vacuum step of a blank, which is the same stack with a layer of HfO₂, less this stack's. In trials with P alone, no chain of bonds joined the silica to the hafnia in 3 of 16 cells. The shift of such a cell is that of two separate faces with the oxide between them, and not of a bonded gate stack.", "check_against_measurements": "This method missed its check: for six elements, differences between mean shifts were 0.32 V off, where 0.25 was allowed and predicting no change gives 0.44. That supports a large change's direction, and not its size. The other quantities are unchecked. No measured shift was compared for P. No measured shift was compared for Zr.", "limits": "There is no silicon channel, gate metal or fixed charge, and the layer was put at the interface by hand. The potentials have no explicit long-range electrostatics. PET-MAD's energies favour large dipoles more than r²SCAN's do, so it probably exaggerates differences between layers. The slab's free faces can set its gap. The melt's height is fixed by an assumed volume for each oxide, which the added thickness mostly repeats.", "note": "This is one small glass. Its step scatters from glass to glass by 0.6 to 1.2 V, depending on the layer, so only the mean of many is a prediction. A state's shares are as the DFT code divides it among the atoms, and another division would give other shares.", "zero_of_the_shifts": "The blank only adds HfO₂ to HfO₂, which should shift nothing, yet its vacuum step lies 0.26 ± 0.05 V from that of the stack with no layer, for an unknown cause. So the zero of these shifts is unsure by about that much, and those from the blank were mostly more negative than the measured ones.", "threshold_shift_of_all_cells_V": {"mean": -0.347, "standard_error": 0.082, "cells": 127, "mean_from_the_stack_with_no_layer": -0.082}, "left_out_of_the_mean_because": "the gap was under 0.2 eV", "r2SCAN": {"vacuum_step_hafnia_less_silica_eV": -4.43, "slab_gap_eV": 0.045, "highest_filled_state_shares": {"Si": 0.06, "O": 0.94, "Hf": 0.0, "P": 0.0, "Zr": 0.0}, "lowest_empty_state_shares": {"Si": 0.0, "O": 0.4, "Hf": 0.54, "P": 0.0, "Zr": 0.06}, "threshold_shift_V": 3.025, "largest_force_left_eV_per_angstrom": 0.082, "dopants": {"P": {"effective_coordination_number": 3.89, "oxygen_bond_angstrom": 1.535, "share_of_its_oxygens_on_Si": 0.19, "share_of_its_oxygens_on_Hf": 0.5}, "Zr": {"effective_coordination_number": 5.4, "oxygen_bond_angstrom": 2.075, "share_of_its_oxygens_on_Si": 0.0, "share_of_its_oxygens_on_Hf": 0.77}}, "Si_O_Si_bridges": 46, "oxygens_on_one_Si": 4, "O_O_bonds": 0}, "structure_from_the_learned_potentials": {"cell_angstrom": [10.5, 10.5, 30.0], "elements": "Si O Si O O Si Si O Si O O O O Si O Si O O O O Si O Si O O Si Si Si O O O O Si O O Si O O O Si O O O Si O Si O O O O O O O Si Si O O O O O O O Si Si Si O Si O O Si O O O Hf O O O Hf Hf O Hf O O O O O O O O O O Hf O O O Hf O O O Hf O O O O O Hf O O O Hf O Hf O Hf Hf O Hf O O O O O Hf Hf O Hf Hf O O O Hf O Hf Hf O O Hf O O O Hf O Hf Hf O P O O O O Zr Zr O O O O P O P Zr O O O O Zr O O P O O", "tags": "00001100011011111111101000011110101011010100110101001100111000000000110012211121221212212221111111212211222122122122121112221111221221122122211111111111111111111111111111", "positions_angstrom": [[4.75, 7.036, 8.748], [2.42, 5.132, 6.002], [0.911, 1.338, 6.267], [9.968, 1.146, 5.498], [8.835, 7.424, 17.152], [7.932, 6.418, 8.968], [4.015, 5.354, 6.38], [6.361, 6.863, 8.958], [9.177, 10.267, 5.931], [8.893, 7.473, 8.322], [3.474, 9.717, 11.409], [8.077, 5.046, 8.101], [1.746, 3.713, 12.637], [4.183, 0.597, 11.065], [6.787, 2.65, 12.207], [0.331, 8.321, 11.667], [3.033, 4.342, 10.475], [9.864, 7.288, 12.453], [4.51, 0.778, 9.491], [10.409, 8.233, 10.113], [1.712, 4.646, 9.526], [4.184, 5.686, 7.989], [2.995, 8.354, 10.726], [8.884, 2.545, 8.213], [4.571, 6.675, 5.592], [6.017, 2.934, 6.355], [1.333, 4.062, 6.596], [6.957, 1.184, 11.498], [2.246, 8.723, 9.346], [8.651, 5.269, 15.261], [3.518, 6.052, 15.837], [9.097, 10.41, 7.571], [0.278, 3.576, 11.916], [2.568, 8.235, 5.611], [5.57, 0.466, 11.905], [8.727, 3.839, 7.24], [0.163, 9.866, 12.148], [7.008, 1.306, 9.879], [7.56, 3.459, 6.15], [8.936, 6.028, 12.023], [10.188, 4.301, 6.603], [7.669, 6.156, 13.106], [1.618, 2.688, 5.761], [0.97, 7.788, 8.964], [1.389, 6.214, 9.249], [9.82, 0.63, 11.571], [4.386, 8.223, 7.688], [10.291, 2.06, 12.17], [6.209, 0.022, 7.607], [9.922, 0.729, 9.973], [0.701, 8.116, 7.429], [10.209, 9.089, 5.411], [0.481, 3.942, 10.345], [3.144, 3.45, 11.839], [6.171, 10.5, 5.977], [0.667, 1.459, 7.867], [8.311, 6.034, 10.563], [4.445, 3.81, 12.778], [4.156, 7.321, 10.251], [5.818, 1.536, 5.516], [7.659, 10.104, 5.401], [1.819, 3.884, 8.117], [4.148, 8.184, 6.065], [5.887, 1.155, 8.717], [1.2, 8.951, 6.125], [4.926, 4.071, 5.963], [9.696, 1.158, 8.457], [5.078, 9.391, 5.476], [5.45, 10.09, 15.117], [5.788, 3.133, 13.373], [1.77, 10.483, 6.137], [5.759, 2.565, 7.926], [1.429, 6.043, 18.938], [4.274, 2.511, 24.175], [0.274, 9.515, 22.586], [6.623, 0.821, 20.962], [6.588, 9.672, 18.964], [4.317, 9.323, 16.58], [6.94, 7.761, 23.072], [6.322, 2.434, 18.932], [4.276, 6.01, 24.173], [3.131, 0.762, 24.596], [3.812, 0.699, 17.158], [5.573, 7.76, 24.544], [4.16, 4.328, 20.745], [0.276, 6.013, 22.586], [5.524, 9.514, 22.588], [9.329, 0.748, 20.796], [0.321, 4.261, 24.541], [8.05, 2.511, 22.783], [8.052, 6.012, 22.781], [2.724, 4.401, 19.318], [4.089, 7.68, 20.724], [5.663, 8.021, 17.258], [6.655, 4.264, 20.891], [5.386, 6.05, 20.473], [1.327, 1.44, 17.283], [8.954, 2.455, 18.943], [8.38, 4.261, 24.594], [10.493, 5.934, 20.424], [5.521, 2.512, 22.587], [3.132, 7.762, 24.595], [2.728, 3.604, 17.135], [1.293, 7.719, 20.938], [0.271, 2.51, 22.583], [9.526, 2.51, 24.171], [3.13, 4.262, 24.599], [1.377, 9.438, 19.051], [5.572, 4.26, 24.544], [9.528, 9.51, 24.174], [6.461, 1.257, 16.642], [9.525, 6.01, 24.171], [0.324, 0.762, 24.543], [7.874, 0.767, 19.344], [1.689, 4.262, 23.07], [2.802, 9.512, 22.784], [2.667, 0.571, 18.988], [5.524, 6.011, 22.587], [2.691, 7.912, 17.253], [6.73, 6.001, 18.823], [1.428, 4.294, 20.95], [8.382, 0.763, 24.598], [4.276, 9.512, 24.173], [6.939, 0.761, 23.073], [6.652, 7.758, 20.823], [10.409, 9.458, 20.412], [7.816, 7.98, 18.767], [9.06, 9.697, 18.849], [2.799, 2.512, 22.785], [2.803, 6.01, 22.784], [5.123, 2.452, 20.596], [5.572, 0.763, 24.545], [1.688, 0.761, 23.069], [2.605, 7.738, 19.33], [4.024, 5.984, 18.776], [8.051, 9.512, 22.79], [1.691, 7.761, 23.07], [1.382, 0.962, 20.671], [8.382, 7.759, 24.598], [0.323, 7.763, 24.542], [6.938, 4.261, 23.07], [4.072, 0.668, 20.602], [4.939, 2.435, 17.305], [10.438, 2.496, 20.502], [6.673, 4.186, 14.238], [2.542, 7.239, 15.842], [1.882, 7.789, 11.793], [7.624, 0.804, 14.407], [3.135, 8.402, 15.033], [0.299, 3.798, 16.514], [5.253, 9.451, 20.477], [7.9, 4.179, 19.263], [5.742, 4.169, 16.943], [1.097, 6.787, 15.67], [6.424, 6.416, 15.253], [3.718, 2.526, 19.048], [6.361, 0.839, 15.124], [5.37, 2.037, 14.564], [1.298, 2.957, 17.276], [9.961, 5.897, 16.653], [8.266, 0.384, 11.918], [9.324, 7.612, 20.2], [3.287, 1.86, 11.533], [9.302, 4.258, 20.791], [5.258, 6.074, 16.953], [1.036, 3.22, 18.84], [9.694, 4.654, 12.462], [7.361, 5.537, 14.472], [9.42, 5.33, 18.552], [3.878, 9.38, 18.841]]}, "structure_after_r2SCAN": {"cell_angstrom": [10.5, 10.5, 30.0], "elements": "Si O Si O O Si Si O Si O O O O Si O Si O O O O Si O Si O O Si Si Si O O O O Si O O Si O O O Si O O O Si O Si O O O O O O O Si Si O O O O O O O Si Si Si O Si O O Si O O O Hf O O O Hf Hf O Hf O O O O O O O O O O Hf O O O Hf O O O Hf O O O O O Hf O O O Hf O Hf O Hf Hf O Hf O O O O O Hf Hf O Hf Hf O O O Hf O Hf Hf O O Hf O O O Hf O Hf Hf O P O O O O Zr Zr O O O O P O P Zr O O O O Zr O O P O O", "tags": "00001100011011111111101000011110101011010100110101001100111000000000110012211121221212212221111111212211222122122122121112221111221221122122211111111111111111111111111111", "positions_angstrom": [[4.75, 7.036, 8.748], [2.42, 5.132, 6.002], [0.911, 1.338, 6.267], [9.968, 1.146, 5.498], [8.474, 8.074, 16.828], [7.959, 6.493, 8.838], [4.015, 5.354, 6.38], [6.361, 6.863, 8.958], [9.177, 10.267, 5.931], [8.86, 7.57, 8.209], [3.568, 9.715, 11.418], [8.077, 5.046, 8.101], [1.646, 3.76, 12.644], [4.137, 0.657, 11.073], [6.826, 2.808, 12.23], [0.33, 8.394, 11.659], [2.973, 4.343, 10.47], [9.881, 7.344, 12.459], [4.51, 0.812, 9.516], [10.423, 8.264, 10.12], [1.668, 4.656, 9.507], [4.184, 5.686, 7.989], [3.007, 8.38, 10.725], [8.884, 2.545, 8.213], [4.571, 6.675, 5.592], [6.017, 2.934, 6.355], [1.333, 4.062, 6.596], [6.915, 1.316, 11.514], [2.236, 8.749, 9.368], [8.301, 5.848, 15.128], [3.177, 6.766, 15.367], [9.097, 10.41, 7.571], [0.171, 3.654, 11.908], [2.568, 8.235, 5.611], [5.489, 0.721, 11.996], [8.727, 3.839, 7.24], [0.091, 9.929, 12.169], [6.979, 1.353, 9.91], [7.56, 3.459, 6.15], [8.927, 6.148, 11.908], [10.188, 4.301, 6.603], [7.538, 6.476, 12.834], [1.618, 2.688, 5.761], [0.97, 7.788, 8.964], [1.387, 6.228, 9.268], [9.741, 0.693, 11.59], [4.386, 8.223, 7.688], [10.187, 2.139, 12.182], [6.209, 0.022, 7.607], [9.847, 0.76, 10.0], [0.701, 8.116, 7.429], [10.209, 9.089, 5.411], [0.421, 3.992, 10.344], [3.015, 3.445, 11.814], [6.171, 10.5, 5.977], [0.667, 1.459, 7.867], [8.404, 6.112, 10.441], [4.327, 3.81, 12.746], [4.137, 7.317, 10.255], [5.818, 1.536, 5.516], [7.659, 10.104, 5.401], [1.819, 3.884, 8.117], [4.148, 8.184, 6.065], [5.887, 1.155, 8.717], [1.2, 8.951, 6.125], [4.926, 4.071, 5.963], [9.696, 1.158, 8.457], [5.078, 9.391, 5.476], [5.629, 10.519, 15.217], [5.767, 3.375, 13.281], [1.77, 10.483, 6.137], [5.759, 2.565, 7.926], [1.004, 6.756, 18.541], [3.809, 3.208, 23.804], [-0.191, 10.212, 22.216], [6.196, 1.498, 20.584], [6.121, 10.342, 18.605], [4.054, 9.936, 16.321], [6.475, 8.458, 22.701], [5.963, 3.176, 18.644], [3.812, 6.707, 23.803], [2.666, 1.459, 24.226], [3.593, 1.336, 16.748], [5.108, 8.456, 24.173], [3.716, 4.991, 20.369], [-0.189, 6.71, 22.215], [5.06, 10.211, 22.217], [8.917, 1.392, 20.394], [-0.144, 4.958, 24.17], [7.585, 3.208, 22.412], [7.588, 6.708, 22.41], [2.304, 5.081, 18.906], [3.647, 8.362, 20.351], [5.362, 8.539, 17.034], [6.214, 4.964, 20.562], [4.959, 6.716, 20.088], [1.07, 2.167, 16.943], [8.548, 3.135, 18.607], [7.916, 4.958, 24.223], [10.067, 6.607, 20.047], [5.057, 3.209, 22.217], [2.667, 8.459, 24.225], [2.172, 4.494, 16.819], [0.847, 8.404, 20.566], [-0.194, 3.207, 22.213], [9.061, 3.207, 23.8], [2.665, 4.959, 24.228], [0.962, 10.134, 18.682], [5.107, 4.957, 24.173], [9.064, 10.207, 23.804], [6.533, 1.772, 16.744], [9.06, 6.707, 23.8], [-0.141, 1.459, 24.172], [7.438, 1.438, 18.908], [1.224, 4.958, 22.7], [2.337, 10.209, 22.413], [2.256, 1.295, 18.586], [5.06, 6.708, 22.216], [2.412, 8.532, 16.908], [6.342, 6.615, 18.49], [1.006, 5.016, 20.577], [7.918, 1.46, 24.228], [3.811, 10.208, 23.802], [6.474, 1.458, 22.702], [6.2, 8.438, 20.456], [9.944, 10.101, 20.001], [7.333, 8.63, 18.349], [8.599, 10.338, 18.454], [2.334, 3.209, 22.415], [2.338, 6.707, 22.413], [4.684, 3.154, 20.218], [5.107, 1.46, 24.175], [1.224, 1.458, 22.698], [2.18, 8.432, 18.962], [3.628, 6.637, 18.404], [7.586, 10.209, 22.419], [1.226, 8.458, 22.699], [0.992, 1.692, 20.275], [7.917, 8.456, 24.227], [-0.142, 8.46, 24.171], [6.473, 4.958, 22.699], [3.64, 1.375, 20.206], [4.816, 2.963, 16.927], [9.995, 3.16, 20.137], [6.47, 4.618, 14.043], [2.216, 7.961, 15.455], [1.887, 7.889, 11.836], [7.852, 1.226, 14.62], [2.846, 9.17, 14.733], [-0.235, 4.382, 16.178], [4.821, 10.143, 20.116], [7.505, 4.86, 18.944], [5.357, 4.776, 16.595], [0.764, 7.543, 15.324], [6.064, 6.915, 14.854], [3.38, 3.217, 18.557], [6.543, 1.251, 15.234], [5.515, 2.422, 14.677], [0.853, 3.68, 16.936], [9.652, 6.591, 16.362], [8.184, 0.487, 12.016], [8.876, 8.278, 19.829], [3.134, 1.852, 11.524], [8.87, 4.939, 20.477], [4.856, 6.663, 16.533], [0.584, 3.895, 18.507], [9.585, 4.748, 12.452], [7.088, 6.01, 14.202], [9.046, 5.991, 18.24], [3.464, 10.071, 18.462]]}, "run_times": ["melt and quench of 2 cells with the learned potential PET-MAD, 64 runs (170 atoms): 2,089 to 5,265 s each on 4 vCPUs (AMD EPYC, Intel Xeon).", "r²SCAN relaxation, 128 runs (170 atoms): 126 to 1,198 s each on 16 vCPUs (AMD EPYC, Intel Xeon).", "HSE06 single point, 4 runs (170 atoms): 763 to 935 s each on 16 vCPUs (Intel Xeon)."]}